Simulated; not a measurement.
{"formula": "Sr3YFeO6", "space_group": "R-3c", "property": "altermagnetism and spin splitting", "method": {"name": "r²SCAN+U (U = 2.5 eV on Fe)", "program": "dft", "known_error": "Its classing of a given order agreed with a second analysis for all 137 antiferromagnets in our tests, so it is as sure as the calculated order and structure."}, "notes": ["In the calculated order, spins are opposed in half of the Fe–Fe pairs at 5.69 Å and in half at 5.97 Å. The real crystal's pattern can be another.", "The remaining notes are on the crystal's structure and ground state.", "In our tests on oxides, the gap in r²SCAN with a U missed measured ones by 0.5 eV on average, and was about as often too wide as too narrow.", "r²SCAN+U can choose the wrong magnetic order, or give one to a crystal that really has none."], "structure": {"cell": {"a": 9.804, "c": 11.37}, "sites": [["Sr", "18e", 0.3664, 0, 0.25], ["Fe", "6b", 0, 0, 0], ["Y", "6a", 0, 0, 0.25], ["O", "36f", 0.021, 0.176, 0.3889]], "relaxed_in": "r²SCAN+U (U = 2.5 eV on Fe)", "starting_structure": "a guess, made by putting other elements into a known structure and scaling its cell"}, "values": {"is_altermagnet": false, "largest_spin_moment_within_a_sphere_μB": 3.97, "best_other_order_less_best_altermagnet_meV_per_magnetic_atom": -0.7}, "ground_state": {"method": "r²SCAN+U", "program": "dft", "energy_above_hull_meV_per_atom": 27, "magnetic_order": "antiferromagnetic"}, "notes_on_the_results": {"notes": ["It isn't an altermagnet, since a translation takes one spin's atoms to the other's, which makes the two spins' bands the same at every k-point. Of the orders that were searched, the best altermagnet lies 0.7 meV per Fe higher. That compares the best order of each sort on the structure and k-points of the search's rougher runs, and so leaves out what each gains by relaxing."]}}